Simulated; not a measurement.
{"formula": "Ge", "space_group": "Fd-3m", "property": "a dopant's or impurity's charge states, levels and formation energy", "of": {"defect": "Ga on Ge's site"}, "series": ["Guests on Ge's site in Ge (Fd-3m)", "Ga on Ge's site in different crystals"], "results": {"r²SCAN": {"method": {"name": "r²SCAN supercell at one k-point, searched from several starting structures in PBEsol, corrected for its size, and set against HSE06's band edges, with the energies of the states that are stable or nearly so from a larger supercell of 128 atoms at four k-points", "program": "VASP 6.6.1 for the supercells and the alignment of the band edges, and our DFT code for the host's permittivities, gap in HSE06 and competing phases, with our own scripts for the search, the relaxations and the size correction", "known_error": "As it's run here, 23 levels of single acceptors were 0.20 eV from measured ones on average, or 48% of their mean depth, and mostly too deep. It gave no value for 1 more, which may be the harder ones. For impurities of all sorts it missed our pass mark in Ge, since it lacked over a fifth of the levels and it often mistook the change from one guest to another: 29 levels were 24% of the gap off on average, and mostly too high. The tests of the method as it's run here weren't blind: the calculation, and our rules for which values count, were refined after results on those cases had been seen, though nothing was fitted to them. With earlier builds and no larger supercell, a blind test missed our pass mark on 15 acceptors, whose depths were 0.20 eV from measured ones on average (75% of the mean depth), and mostly too large. Formation energies were checked only for 8 interstitial 3d metals in Si, and were 0.43 eV (16%) from measured ones on average, and mostly too low.", "formation_energies": "They are VASP's, all lowered by 0.01 eV, which is our DFT code's difference from it on single points at a charge of −1, each with its own elements. That is because VASP's PAW files here are lighter."}, "values": {"host_band_gap_in_HSE06_eV": 0.76, "stable_charges": [0, -1], "transition_levels": [{"charges": "0/-1", "rests_on": "a hydrogen-like model with r²SCAN's band mass", "above_valence_band_eV": 0.01, "below_conduction_band_eV": 0.75, "kind": "shallow acceptor"}], "formation_energy_with_fermi_level_at_valence_band_top_eV": {"0": 0.17, "-1": 0.19}, "formation_energy_with_fermi_level_in_mid_gap_eV": -0.19, "growth_for_these_energies": {"favours_the_defect": "most", "chemical_potentials_from_elements_at_0_K_eV": {"Ga": 0.0, "Ge": 0.0}, "in_equilibrium_with": ["elemental Ga"]}}, "bader_charges": {"method": "Bader's partition of r²SCAN's density in our DFT code, on VASP's structures and spins, in units of e. They are usually much smaller than formal charges.", "by_the_cell's_charge": {"−1": {"guest": 0.35, "atom_that_it_replaces": 0.0, "nearest_neighbours": [{"element": "Ge", "count": 4, "mean_charge": -0.1, "in_the_perfect_crystal": 0.0}]}}}, "second_code": {"method": "Our DFT code repeated the stable states in r²SCAN as single points on VASP's structures and spins, with its own PAW files and its own energies of the elements. It then searched each for a lower electronic state, with the spin free and the atoms held. The structures, the band edges, any change in a larger supercell and any hydrogen-like estimate are taken from the first calculation, so those aren't checked.", "formation_energy_from_the_elements_in_mid_gap": {"VASP_eV": -0.19, "dft_eV": -0.19, "difference_as_percent": -4.3}, "search_by_charge": {"−1": "It found no state more than 0.05 eV lower."}}}, "HSE06": {"method": {"name": "HSE06 supercell at one k-point, with the atoms relaxed from where r²SCAN left them after a search in PBEsol, and corrected for its size, with r²SCAN's changes of energy in a larger supercell of 128 atoms at four k-points", "program": "Our DFT code, after the semilocal runs in VASP 6.6.1, with our own scripts for the search, the relaxations and the size correction", "known_error": "As it's run here, 22 levels of single acceptors were 0.12 eV from measured ones on average, or 29% of their mean depth. It gave no value for 2 more, which may be the harder ones. For impurities of all sorts it missed our pass mark in Ge, since it lacked over a fifth of the levels and it often mistook the change from one guest to another: 30 levels were 24% of the gap off on average, and mostly too high. The tests of the method as it's run here weren't blind: the calculation, and our rules for which values count, were refined after results on those cases had been seen, though nothing was fitted to them."}, "values": {"host_band_gap_eV": 0.76, "stable_charges": [0, -1], "transition_levels": [{"charges": "0/-1", "rests_on": "a hydrogen-like model with r²SCAN's band mass", "above_valence_band_eV": 0.01, "below_conduction_band_eV": 0.75, "kind": "shallow acceptor"}]}}, "DD-RSH-CAM": {"method": {"name": "DD-RSH-CAM supercell at one k-point, with the atoms relaxed from where r²SCAN left them after a search in PBEsol, and corrected for its size, with r²SCAN's changes of energy in a larger supercell of 128 atoms at four k-points", "program": "Our DFT code, after the semilocal runs in VASP 6.6.1, with our own scripts for the search, the relaxations and the size correction", "known_error": "As it's run here, 20 levels of single acceptors were 0.53 eV from measured ones on average, or 122% of their mean depth, and mostly too deep. We count that as a miss. It gave no value for 4 more, which may be the harder ones. For impurities of all sorts it missed our pass mark in Ge, since it lacked over a fifth of the levels and it often mistook the change from one guest to another: 30 levels were 23% of the gap off on average, and mostly too high. The tests of the method as it's run here weren't blind: the calculation, and our rules for which values count, were refined after results on those cases had been seen, though nothing was fitted to them."}, "values": {"host_band_gap_eV": 0.71, "stable_charges": [0, -1], "transition_levels": [{"charges": "0/-1", "rests_on": "a hydrogen-like model with r²SCAN's band mass", "above_valence_band_eV": 0.01, "below_conduction_band_eV": 0.7, "kind": "shallow acceptor"}]}}}, "agreement": "The functionals r²SCAN, HSE06 and DD-RSH-CAM agree that this defect can turn negative (an acceptor level), and that it is stable at a charge of 0 and −1. A level counts here however deep it is, and needn't dope the crystal. The one level that can be compared is (0/−1): r²SCAN, HSE06 and DD-RSH-CAM make it shallow by the same hydrogen-like model, and differ by under 1% of the gap. These results aren't independent: the hybrids start from r²SCAN's structures and spins, or from each other's, and try no other charge, and r²SCAN takes HSE06's band edges.", "formation_energy_from_the_elements_in_mid_gap": {"about": "The guest comes from its element at 0 K, and any atom that it replaces returns to its own, so no compound limits their chemical potentials. The Fermi level is in the middle of HSE06's gap, and each method has its own lowest charge there. The elements have r²SCAN's structures and magnetic orders in each method, but for weak moments and moves worth under 0.05 eV, and any change that r²SCAN found in a larger supercell is added in each. Unless it's noted otherwise, the r²SCAN and rev-vdW-DF2 values are VASP's, shifted by our DFT code's difference from it on single points in r²SCAN. The HSE06 value comes from the same code and supercells as its levels, with no dispersion forces. The rev-vdW-DF2 value comes from single points in VASP on r²SCAN's structures and spins, at each charge within 0.5 eV of the lowest in r²SCAN. HSE06's and rev-vdW-DF2's formation energies haven't been checked against measurements.", "r²SCAN": {"program": "VASP, shifted towards our DFT code", "charge": -1, "energy_eV": -0.19}, "HSE06": {"program": "our DFT code", "charge": -1, "energy_eV": -0.1, "by_charge_with_fermi_level_at_valence_band_top_eV": {"−1": 0.28}}, "rev-vdW-DF2": {"program": "VASP, shifted towards our DFT code", "charge": -1, "energy_eV": -0.13}, "agreement": {"on_the_sign": "too near zero to tell", "spread_eV": 0.09, "spread_as_percent_of_the_mean_size": 64}}, "explaining_quantities": {"about": "These are for the first supercell, and the charges that came out stable, except those whose energy is only an estimate. Each functional relaxes from the last one's structure, and stops once it's predicted to gain under 8 meV more (16 in r²SCAN, after its first step), so distances may be a few hundredths of an Å off its own minimum, or still the last one's. One k-point can split bonds that should be equal, by as much as 6% for a soft centre in a narrow gap, and so a splitting of that size doesn't show a real distortion. A guest's move off its site may be false too. Orbitals are Kohn–Sham ones at the supercell's one k-point, which misses the band edges, and count from that functional's own valence-band top with no correction for the cell's charge, so they aren't transition levels. The nearest atoms needn't all be bonded.", "host_band_edges_on_r²SCAN's_structure_with_the_mean_potentials_aligned": {"r²SCAN": {"valence_band_top_eV": 0.0, "conduction_band_bottom_eV": 0.39}, "HSE06": {"valence_band_top_eV": -0.14, "conduction_band_bottom_eV": 0.62}}, "host_static_permittivity_in_r²SCAN_principal_values": [17.6, 17.6, 17.6], "r²SCAN": {"moments_and_shares": "within VASP's atomic spheres", "nearest_atoms_of_the_replaced_atom_Å": {"Ge": [2.45, 2.45, 2.46, 2.46]}, "by_charge": {"-1": {"no_atom_moved_in_this_functional": true, "nearest_atoms_Å": {"Ge": [2.41, 2.41, 2.42, 2.43]}, "guest_off_its_site_Å": 0.02, "largest_move_of_a_host_atom_Å": 0.05, "the_cell's_moment_μB": 0, "highest_filled_orbital": {"eV": -0.12, "percent_on_the_guest": 3}, "lowest_empty_orbital": {"eV": 1.1, "percent_on_the_guest": 0}}}}, "HSE06": {"moments_and_shares": "Hirshfeld's and Voronoi's, in our DFT code", "nearest_atoms_of_the_replaced_atom_Å": {"Ge": [2.45, 2.45, 2.46, 2.46]}, "by_charge": {"-1": {"no_atom_moved_in_this_functional": true, "nearest_atoms_Å": {"Ge": [2.41, 2.41, 2.42, 2.43]}, "guest_off_its_site_Å": 0.02, "largest_move_of_a_host_atom_Å": 0.05, "the_cell's_moment_μB": 0, "highest_filled_orbital": {"eV": -0.2, "percent_on_the_guest": 3}, "lowest_empty_orbital": {"eV": 1.48, "percent_on_the_guest": 0}}}}, "DD-RSH-CAM": {"moments_and_shares": "Hirshfeld's and Voronoi's, in our DFT code", "nearest_atoms_of_the_replaced_atom_Å": {"Ge": [2.45, 2.45, 2.46, 2.46]}, "by_charge": {"-1": {"nearest_atoms_Å": {"Ge": [2.43, 2.43, 2.44, 2.44]}, "guest_off_its_site_Å": 0.02, "largest_move_of_a_host_atom_Å": 0.04, "the_cell's_moment_μB": 0, "highest_filled_orbital": {"eV": -0.15, "percent_on_the_guest": 3}, "lowest_empty_orbital": {"eV": 1.34, "percent_on_the_guest": 1}}}}}, "structure": {"host": {"relaxed_in": "r²SCAN", "relaxed_by": "our DFT code", "origin_choice": 2, "cell": {"a": 5.676}, "sites": [["Ge", "8a", 0.125, 0.125, 0.125]], "starting_structure": "a measured one from the Crystallography Open Database"}, "defect_in_r²SCAN": {"supercell_vectors_Å": [[8.515, -8.515, 0.0], [8.515, 0.0, 8.515], [0.0, -8.515, 8.515]], "the_16_nearest_atoms_from_the_guest_by_charge_Å": {"-1": [["Ge", 1.41, -1.41, 1.36], ["Ge", -1.41, 1.41, 1.36], ["Ge", 1.39, 1.39, -1.42], ["Ge", -1.39, -1.39, -1.43], ["Ge", 0.03, -2.83, 2.81], ["Ge", -2.83, 0.03, 2.81], ["Ge", 2.83, -0.03, 2.81], ["Ge", -0.02, 2.83, 2.81], ["Ge", 2.82, 2.82, -0.05], ["Ge", -2.82, -2.82, -0.05], ["Ge", -2.83, -0.02, -2.85], ["Ge", 0.02, 2.83, -2.85], ["Ge", -2.84, 2.84, 0.0], ["Ge", -0.02, -2.83, -2.85], ["Ge", 2.84, -2.84, 0.0], ["Ge", 2.83, 0.02, -2.85]]}}}, "notes": {"on all the methods": ["Charges from +1 to −1 were calculated, in a supercell of 54 atoms whose images lie 12.0 Å apart. There, at one mean-value k-point, away from Γ, VASP relaxed twelve defect structures with PBEsol, and then, with r²SCAN, the best at each charge that the defect held. A relaxation stops, often at its first step in the second functional, once it is predicted to gain under 4 meV more in the first or 8 meV in the second (16 after its first step), and that gain is counted. One that runs out of steps may have up to 50 meV left. The size correction (after Kumagai and Oba) uses a static permittivity of 17.6. Across a direct gap of only 0.35 eV that permittivity may be too large, and so the correction too small. Of the structures in PBEsol, 4 began from random distortions, at a charge of −1. Where PBEsol left other forms near the best there, the lowest few were relaxed in r²SCAN too. That stage found no clearly lower state that is counted.", "Only the nearest neighbours are listed, so longer bonds may be left out.", "Every value leaves out spin–orbit coupling, which in r²SCAN narrows the host's gap by 0.09 eV (26%).", "The host was relaxed with its symmetry kept. On a coarser k-mesh that both codes took, VASP's gap with the supercell's PAW files differs from our DFT code's in HSE06 by −0.033 eV (−4.3%), and in DD-RSH-CAM by −0.028 eV (−4.0%).", "DD-RSH-CAM's share of exact exchange comes from the electronic permittivity in r²SCAN, and wasn't made self-consistent. Fitted to the screening in the random-phase approximation on r²SCAN's bands, its inverse range is 1.20 Å⁻¹.", "On r²SCAN's lattice Ge's conduction-band bottom lies at Γ in r²SCAN, and in HSE06 the valleys at Γ and L are level to within 0.01 eV. A shallow donor's estimate takes the mass at Γ, which is much lighter, so it is too shallow.", "The search can still miss a lower structure. In 91 settled defects of a random sample, twelve further random starting structures at each charge that they held lowered the least energy at some Fermi level by over 0.1 eV in 11, in r²SCAN's first supercell. The median of those falls was 0.4 eV (17% of the gap), and the largest 1.9 eV. Counting unstable charges too, 27 of 424 states fell by over 0.1 eV. This record's values include no such further random structures.", "To scale any error here, 0.1 eV is 13% of this crystal's gap in HSE06. The tests and other runs of ours that the methods' notes cite mostly used earlier builds of the programs."], "on r²SCAN": ["Aligned by the mean electrostatic potential, HSE06's valence-band top lies 0.14 eV below r²SCAN's, and its conduction-band bottom 0.23 eV above r²SCAN's, whose gap is 0.39 eV with the supercell's settings. Unless it is said below, a deep level stays put while those edges move, so its depth changes by that edge's shift.", "With r²SCAN, VASP also relaxed the states that are stable or nearly so in a larger supercell, of 128 atoms whose images lie 16.1 Å apart, and corrected them likewise. That changed their energies by −0.01 eV at −1. In that cell they and the perfect crystal were last relaxed with four k-points in place of one, which by itself changed their energies by up to 0.01 eV. The results include those changes, while the structures are the first cell's. Any other charge takes the change of the nearest one that was repeated. Counting from the valence-band top, the first cell alone gave (0/−1) shallow, about 0.012 eV from the valence-band top by a hydrogen-like model.", "The level (0/−1) is shallow: no deeper state of its hole was found by a search that began in PBEsol, and a hydrogen-like model with a calculated band mass of 0.27 free-electron masses binds it by roughly 0.012 eV.", "At a charge of −1, it has 4 Ge at 2.42 Å, where Ge had 4 Ge at 2.46 Å.", "With the Fermi level less than 0.57 eV below the conduction-band bottom its energy is below zero, so it would form until it had pushed the Fermi level back.", "The chemical potentials rest on energies at 0 K in r²SCAN, by our DFT code, of the elements, the host and any competing phases, each relaxed within its symmetry and searched for lower magnetic states in small cells. Those phases were picked from lists of known and predicted crystals by earlier calculations and learned potentials' estimates, so one may have been missed. Unmeasured cells that seem to be only the host with a little of the guest weren't counted."], "on HSE06": ["Our DFT code then relaxed the perfect cell and two of the defect's structures in HSE06, on the same lattice. The perfect cell's atoms hardly moved. The valence-band top is the perfect cell's highest level, moved by HSE06's step from its k-point to the true top, and the gap of 0.8 eV is HSE06's by our DFT code.", "At each structure's end our DFT code searched for a lower electronic state, with the net spin free. The atoms were held in that search, so it can miss a state that is lower only once they have moved. For the states that count it found none more than 0.03 eV lower.", "With r²SCAN, VASP also relaxed the states that are stable or nearly so in a larger supercell, of 128 atoms whose images lie 16.1 Å apart, and corrected them likewise. That changed their energies by −0.01 eV at −1. In that cell they and the perfect crystal were last relaxed with four k-points in place of one, which by itself changed their energies by up to 0.01 eV. HSE06 wasn't run in that cell, and its energies at those charges are given the same changes. Any other charge takes the change of the nearest one that was repeated.", "As the Fermi level rises through the gap, the defect's charge goes from 0 to −1. (0/−1) is shallow: no deeper state of its hole was found, and a hydrogen-like model with a calculated band mass of 0.27 free-electron masses binds it by roughly 0.012 eV. No positive state was found to be stable in the gap.", "Counting from the valence-band top, the study from r²SCAN's energies, in the same gap, has (0/−1) shallow, about 0.012 eV from the valence-band top by a hydrogen-like model.", "At a charge of −1, it has 4 Ge at 2.42 Å, where Ge had 4 Ge at 2.46 Å.", "In HSE06 some of the charge is in a band at a charge of 0, so that state is left out.", "The defect's own relaxation in HSE06 gained 0.00 eV at −1.", "These further numbers aren't settled. A state at a charge of 0 isn't counted, since some of the charge is in a band. If it is counted, then by HSE06's own states, at 0 and −1, (0/−1) lies 0.02 eV above the valence-band top. The energy of so spread a hole depends on the cell. At its one k-point, the perfect crystal's highest filled level lies 0.30 eV below the valence-band top, and the hole gains up to 0.11 eV by exchange with itself.", "A shallow level's depth isn't the hybrid's own, since the model takes the mass and permittivity that the study in r²SCAN used."], "on DD-RSH-CAM": ["Our DFT code then relaxed the perfect cell and two of the defect's structures in DD-RSH-CAM, on the same lattice. The perfect cell's atoms hardly moved. The valence-band top is the perfect cell's highest level, moved by DD-RSH-CAM's step from its k-point to the true top, and the gap of 0.7 eV is DD-RSH-CAM's by our DFT code. DD-RSH-CAM's share of exact exchange falls from 100% at short range to 6% at long range, which is the inverse of the crystal's electronic permittivity, and is half way between at 0.4 Å.", "At each structure's end our DFT code searched for a lower electronic state, with the net spin free. The atoms were held in that search, so it can miss a state that is lower only once they have moved. For the states that count it found none more than 0.03 eV lower.", "With r²SCAN, VASP also relaxed the states that are stable or nearly so in a larger supercell, of 128 atoms whose images lie 16.1 Å apart, and corrected them likewise. That changed their energies by −0.01 eV at −1. In that cell they and the perfect crystal were last relaxed with four k-points in place of one, which by itself changed their energies by up to 0.01 eV. DD-RSH-CAM wasn't run in that cell, and its energies at those charges are given the same changes. Any other charge takes the change of the nearest one that was repeated.", "As the Fermi level rises through the gap, the defect's charge goes from 0 to −1. (0/−1) is shallow: no deeper state of its hole was found, and a hydrogen-like model with a calculated band mass of 0.27 free-electron masses binds it by roughly 0.012 eV. No positive state was found to be stable in the gap.", "Counting from the valence-band top, the study from r²SCAN's energies, in HSE06's gap of 0.8 eV, has (0/−1) shallow, about 0.012 eV from the valence-band top by a hydrogen-like model.", "At a charge of −1, it has 4 Ge at 2.43 Å, where Ge had 4 Ge at 2.46 Å.", "In DD-RSH-CAM some of the charge is in a band at a charge of 0, so that state is left out.", "The defect's own relaxation in DD-RSH-CAM gained 0.00 eV at −1.", "These further numbers aren't settled. A state at a charge of 0 isn't counted, since some of the charge is in a band. If it is counted, then by DD-RSH-CAM's own states, at 0 and −1, (0/−1) lies 0.07 eV above the valence-band top. The energy of so spread a hole depends on the cell. At its one k-point, the perfect crystal's highest filled level lies 0.26 eV below the valence-band top, and the hole gains up to 0.10 eV by exchange with itself.", "A shallow level's depth isn't the hybrid's own, since the model takes the mass and permittivity that the study in r²SCAN used."]}, "run_times": ["HSE06 single point, with a search for lower states, in our DFT code (54 atoms): 10 s on one H200.", "HSE06 relaxation, with a search for lower states, in our DFT code (54 atoms): 12 s on one H200.", "HSE06 band edges of the host in our DFT code (2 atoms): 6 s on 16 vCPUs (AMD EPYC).", "HSE06 relaxation, with a search for lower states, in our DFT code, 2 runs (54 atoms): 220 to 246 s each on 8 vCPUs (AMD EPYC, Intel Xeon).", "DD-RSH-CAM single point, with a search for lower states, in our DFT code (54 atoms): 21 s on one H200.", "DD-RSH-CAM relaxation, with a search for lower states, in our DFT code (54 atoms): 12 s on one H200.", "DD-RSH-CAM band edges of the host in our DFT code (2 atoms): 5 s on 16 vCPUs (AMD EPYC).", "DD-RSH-CAM relaxation, with a search for lower states, in our DFT code, 2 runs (54 atoms): 366 to 447 s each on 8 vCPUs (AMD EPYC).", "HSE06 single point of a reference in our DFT code, 2 runs (2 to 4 atoms): 16 to 23 s each on 8 vCPUs (AMD EPYC).", "r²SCAN single point, with a search for lower states, in our DFT code, 2 runs (54 atoms): 26 to 50 s each on 8 vCPUs (AMD EPYC, Intel Xeon).", "r²SCAN single point of a reference in our DFT code, 2 runs (2 to 4 atoms): 4 to 6 s each on 8 vCPUs (AMD EPYC)."]}